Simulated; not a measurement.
{"step": "AlF2* → AlF* + F*", "face": "Rh(211)", "about": "Part of a network of reactions for the thermal atomic layer deposition of Rh on itself. The slab was cut from the crystal at rev-vdW-DF2's lattice (a = 3.811 Å), and is 8.4 Å thick, with its lowest 50% of atoms held. It has (111) terraces three atoms wide, between (100) steps. In rev-vdW-DF2's tests of this slab with Cl, CO and an adatom, a finer k-mesh than the energies' moved an energy of adsorption by up to 0.02 eV (1.3%), a wider cell (where the site was the same) by 0.006 eV (0.4%), and more held layers by 0.03 eV (1.7%), where the percentages are of those energies' mean size. The clean slab has no moment in rev-vdW-DF2, but r²SCAN+rVV10 has a magnetic state that is 2 meV an atom lower, which isn't used.", "method": "Plane-wave PAW DFT in our DFT code. rev-vdW-DF2 made the structures and vibrations, from starts that learned potentials proposed, and r²SCAN+rVV10, optB88-vdW and RPBE are single points on those structures. optB88-vdW is close kin to rev-vdW-DF2, so their agreement shows little, and RPBE has no dispersion, so it binds large fragments too weakly. A star marks what is adsorbed. Each fragment is alone in its cell on a clean face, where a film that grows is crowded and rough. Energies are electronic, with no zero-point energy unless they say so. The slab is Rh72, with its lowest 36 atoms held, in a cell of 1.07 nm² by 25 Å, with a dipole correction. Its k-mesh is 2×2 shifted for structures and 3×3 for energies, which are extrapolated from a Gaussian smearing of 0.2 eV. Each energy had a search for lower electronic states. rev-vdW-DF2's also tested for a magnet, and the other methods have spin only where it found one. Wavenumbers are with the slab held still, so by the reduced mass the stretch of a bond to one of its atoms is too low, by up to about half where that atom is much the lighter. Reactants and products are each at their lowest found, and apart, from runs that aren't among those timed here. Atoms count as bonded within 1.22 times the sum of their covalent radii plus 0.1 Å, and hollows of different stacking aren't told apart.", "search": "The learned potential PET-MAD began 18 scans and 40 guesses with the bonds half made, and refined the lowest, which it also tried at 24 other places. Another learned potential climbed from 32 copies of the lowest tops. DFT tried 3 of the lowest paths, and a lower one may exist. Moves between sites and conformers are taken to be faster than the step. One calculator jumped between all these structures, which is the likely cause of any warning on its trajectory's energy.", "known_errors": ["Against 15 barriers of small molecules on Ru, Rh, Ir and NiAl, derived from measurements (three are those of functionals that match molecular beams, one of them RPBE), the mean absolute error was 0.41 eV (46% of the mean size) in rev-vdW-DF2, 0.50 (55%) in r²SCAN+rVV10, 0.35 (39%) in optB88-vdW and 0.16 (18%) in RPBE. On average rev-vdW-DF2 put the 7 from the gas 0.56 eV (77%) too low, the 5 splittings on the surface 0.29 eV (31%) too low and the 3 recombinations 0.28 eV (22%) too high. In rev-vdW-DF2, 29 differences between them of over 0.2 eV (0.87 on average) were 58% off, and 86% had the right sign. So rev-vdW-DF2 missed our pass mark (0.2 eV and 25%, with differences under 50% off and 85% right in sign). RPBE met it. Trends between faces are barely tested. No measured case had a halogen, a precursor or a large ligand, or was on Mo or a silicide.", "In all 26 whole reactions that were checked against tabulated enthalpies (of metal halides, carbonyls and RuO₄), all four methods put the way from the gaseous precursor to the film too far uphill, by a mean 1.6 to 1.9 eV a molecule (47% to 57% of the mean size). Their spread doesn't show this error, and how it's shared among the steps is unknown.", "A random 162 steps were searched again on PET-MAD alone, about three times as hard and from another seed. In rev-vdW-DF2 its top was over 0.1 eV lower (about 14% of a typical barrier) in 24, and that much higher in 11. Only 10 of the lower ones were converged saddles that lead to the products, and those were at most 0.5 eV lower.", "As a test of the program alone, VASP made r²SCAN+rVV10 single points on the same structures for 1099 steps of smaller fragments without spin. Its barriers differed from our DFT code's by a mean 0.004 eV (0.6% of their mean size), and by at most 0.03."], "outcome": "The top is a saddle that was converged on DFT's forces, with a negative curvature along its mode. DFT relaxations from its two sides gave the structures before and after it. Those could stop at 0.05 eV/Å, so either may be a shelf and no true minimum.", "top_above_the_reactants_eV": {"rev-vdW-DF2": 0.74, "r²SCAN+rVV10": 0.77, "optB88-vdW": 0.79, "RPBE": 0.71, "range": "0.08 eV, 11% of their mean size (0.05 eV without RPBE)"}, "reaction_energy_eV": {"rev-vdW-DF2": 0.3, "r²SCAN+rVV10": 0.25, "optB88-vdW": 0.36, "RPBE": 0.28, "range": "0.11 eV, 37% of their mean size (0.11 eV without RPBE)", "signs": "agree"}, "rates": {"about": "By transition-state theory, at kT/h over the highest in free energy of the top and the two sides, with no tunnelling, diffusion or count of equivalent paths. Where two fragments meet, a constant is per site, and is to be multiplied by both coverages. The adsorbate's atoms vibrate harmonically on a rigid slab, with imaginary modes and those under 50 cm⁻¹ raised to that, which understates the entropy of what is loosely bound.", "°C": [200, 300, 400], "forward": {"rev-vdW-DF2_zero_point_change_to_the_top_eV": -0.02, "rev-vdW-DF2_prefactor_over_the_top_at_300_°C_per_s": "2.9e+12", "log10_rate_constant_per_s": {"rev-vdW-DF2": [4.7, 6.1, 7.1], "r²SCAN+rVV10": [4.5, 5.9, 6.9], "optB88-vdW": [4.2, 5.7, 6.7], "RPBE": [5.1, 6.4, 7.3], "range": [0.9, 0.7, 0.6], "range_without_RPBE": [0.5, 0.4, 0.4]}}, "backward": {"rev-vdW-DF2_zero_point_change_to_the_top_eV": -0.01, "rev-vdW-DF2_prefactor_over_the_top_at_300_°C_per_s": "6.6e+12", "log10_rate_constant_per_s": {"rev-vdW-DF2": [8.2, 9.0, 9.6], "r²SCAN+rVV10": [7.5, 8.4, 9.1], "optB88-vdW": [8.3, 9.1, 9.7], "RPBE": [8.3, 9.1, 9.7], "range": [0.8, 0.7, 0.6], "range_without_RPBE": [0.8, 0.7, 0.6]}}}, "in_rev-vdW-DF2": {"apart": {"AlF2*": "Al to 5 Rh; F to 1 Rh", "AlF*": "Al to 5 Rh", "F*": "F to 2 Rh"}, "along_the_path": {"before": {"eV_against_the_top_on_the_structures_mesh": -0.75, "parting_Al1–F2_Å": 1.74, "bonded": "Al to 5 Rh; F to 1 Rh"}, "top": {"eV_against_the_top_on_the_structures_mesh": 0.0, "parting_Al1–F2_Å": 2.52, "bonded": "Al to 5 Rh; F to 1 Rh"}, "after": {"eV_against_the_top_on_the_structures_mesh": -0.37, "parting_Al1–F2_Å": 3.51, "bonded": "Al to 5 Rh; F to 2 Rh"}}, "at_the_top": {"bonds_to_the_slab_Å": {"Al1–Rh(s)": [2.54, 2.59, 2.6, 2.68, 2.77], "F2–Rh(s)": [2.02]}, "own_bonds_Å": {"Al1–F3": 1.66}, "bader_charge_e": 0.54, "bader_charges_e": {"Al1": 2.05, "F2": -0.65, "F3": -0.86}, "work_function_eV": {"clean": 5.15, "with_it": 5.91}, "d_band_centre_of_the_bonded_atoms_when_clean_eV": -1.76, "largest_move_of_a_slab_atom_Å": 0.04, "wavenumbers_cm-1": "187i 68 77 104 152 161 210 419 808", "structure_Å": "Al1 0.00 0.00 0.80; F2 0.82 -2.23 1.64; F3 0.20 0.64 2.32; Rh(s) -1.04 1.03 -1.35; Rh(s) 1.08 -0.71 -1.39; Rh(s) 1.41 1.86 -0.69; Rh(s) -0.39 -2.44 0.03; Rh(s) -2.45 -0.73 0.01"}}, "run_times": ["a search for a fragment's poses with the learned potential PET-MAD (75 atoms): 482 s on 16 vCPUs (AMD EPYC).", "a search for a step's saddles with the learned potential PET-MAD (75 atoms): 1,062 s on 16 vCPUs (Intel Xeon).", "rev-vdW-DF2 search for a saddle and its ends in our DFT code, with the learned potential PET-MAD choosing the steps (75 atoms): 987 s on 16 vCPUs (Intel Xeon).", "rev-vdW-DF2 relaxation of a slab in our DFT code (72 atoms): 34 s on 16 vCPUs (AMD EPYC).", "rev-vdW-DF2 single point on a slab in our DFT code, with a search for lower electronic states, 3 runs (72 to 75 atoms): 25 to 437 s each on 16 vCPUs (AMD EPYC).", "r²SCAN+rVV10 single point on a slab in our DFT code, with a search for lower electronic states, 2 runs (72 to 75 atoms): 122 to 328 s each on 16 vCPUs (AMD EPYC, Intel Xeon).", "optB88-vdW single point on a slab in our DFT code, with a search for lower electronic states, 2 runs (72 to 75 atoms): 38 to 167 s each on 16 vCPUs (AMD EPYC, Intel Xeon).", "RPBE single point on a slab in our DFT code, with a search for lower electronic states, 2 runs (72 to 75 atoms): 29 to 67 s each on 16 vCPUs (AMD EPYC, Intel Xeon).", "searches for saddles and their ends with a learned potential, and not DFT (75 atoms): 6 s on one shared H100.", "rev-vdW-DF2 force constants of an adsorbate by finite differences in our DFT code (75 atoms): 318 s on 16 vCPUs (AMD EPYC)."]}